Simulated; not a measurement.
{"formula": "Sc6In2O", "space_group": "Fm-3m", "property": "magnetic moments under pressure", "method": {"name": "r²SCAN, from cells of slightly less and more volume with the shape and atoms relaxed, at 0 K", "program": "dft", "known_error": "In our tests of r²SCAN on three strongly magnetic metals, the net moment's fall with pressure was within 12% of the measured one in two of them, but three times too small in YFe₂, and in 29 crystals whose d ln m/d ln V was 1 or more, another meta-GGA found no magnetic order in half, and typically differed by a factor of two in the rest."}, "notes": ["The remaining notes are on the crystal's structure and ground state.", "r²SCAN can give a metal moments that are too large, or that the real one lacks, and can choose the wrong order."], "values": {"log_moment_slope_with_log_volume": 0.3, "hydrostatic_bulk_modulus_GPa": 82.1}, "structure": {"cell": {"a": 8.981}, "sites": [["Sc", "24e", 0.2504, 0, 0], ["In", "8c", 0.25, 0.25, 0.25], ["O", "4a", 0, 0, 0]], "relaxed_in": "r²SCAN", "starting_structure": "a calculated one from the Alexandria database"}, "ground_state": {"method": "r²SCAN", "program": "dft", "energy_above_hull_meV_per_atom": 24, "magnetic_order": "ferromagnetic"}, "notes_on_the_results": {"notes": ["With 2% less and more volume (steps of 0.02 in ln V), and the shape and atoms relaxed, in the same magnetic order, the pressure changes by +1.71 and −1.58 GPa, which is a bulk modulus of 82.1 GPa.", "The integral of the spin density's size, which is 0.46 μB per atom, changes by −0.62% when squeezed and by +0.59% when stretched, so d ln m/d ln V is 0.30. The net moment changes by −0.016 and +0.015 μB per formula unit."]}, "run_times": {"this_property": ["r²SCAN relaxation in a fixed cell, 3 runs (9 atoms, 8×8×8 k-mesh, spin-polarised, 3 steps): 15 to 16 s each on 16 vCPUs (AMD EPYC), summing to 46 s."]}}